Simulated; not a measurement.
{"material": "amorphous SiO₂/largely crystalline HfO₂ with an oxide layer of 50% La and 50% Mg", "family": "dipole layers between amorphous silica and largely crystalline hafnia", "design": {"dopant": "La", "codopant": "Mg", "share": 50}, "added_cations_1e14_per_cm2": {"La": 3.63, "Mg": 3.63}, "method": "Learned potentials made this structure. NEP89 quenched the two films, and PET-MAD relaxed them, and then, with every mass set to 25 u, melted the middle of the stack at 5000 K, held it at 3200 K for 4.5 ps, cooled it to 1400 K in 9 ps and then to 100 K, and relaxed it. r²SCAN at 500 eV (PAW, Γ point, dipole correction) then relaxed it for up to 12 steps, towards 0.12 eV/Å. Atoms tagged 0 stayed where the potentials put them, and those tagged 2 moved as one body. The undoped stacks' and crystalline oxides' values were calculated beforehand in the DFT code, with the same PAW files. A threshold shift is the vacuum step of a blank, which is the same stack with a layer of HfO₂, less this stack's.", "check_against_measurements": "This method missed its check: for six elements, differences between mean shifts were 0.32 V off, where 0.25 was allowed and predicting no change gives 0.44. That supports a large change's direction, and not its size. The other quantities are unchecked.", "limits": "There is no silicon channel, gate metal or fixed charge, and the layer was put at the interface by hand. The potentials have no explicit long-range electrostatics. PET-MAD's energies favour large dipoles more than r²SCAN's do, so it probably exaggerates differences between layers. The slab's free faces can set its gap. The melt's height is fixed by an assumed volume for each oxide, which the added thickness mostly repeats.", "note": "This is one small glass. Its step scatters from glass to glass by 0.6 to 1.2 V, depending on the layer, so only the mean of many is a prediction. A state's shares are as the DFT code divides it among the atoms, and another division would give other shares.", "zero_of_the_shifts": "The blank only adds HfO₂ to HfO₂, which should shift nothing, yet its vacuum step lies 0.26 ± 0.05 V from that of the stack with no layer, for an unknown cause. So the zero of these shifts is unsure by about that much, and those from the blank were mostly more negative than the measured ones.", "threshold_shift_of_all_cells_V": {"mean": -0.512, "standard_error": 0.077, "cells": 128, "mean_from_the_stack_with_no_layer": -0.247}, "r2SCAN": {"vacuum_step_hafnia_less_silica_eV": -0.109, "slab_gap_eV": 3.665, "highest_filled_state_shares": {"Si": 0.0, "O": 0.95, "Hf": 0.05, "Mg": 0.0, "La": 0.0}, "lowest_empty_state_shares": {"Si": 0.03, "O": 0.48, "Hf": 0.35, "Mg": 0.06, "La": 0.08}, "threshold_shift_V": -1.419, "largest_force_left_eV_per_angstrom": 0.117, "dopants": {"La": {"effective_coordination_number": 4.98, "oxygen_bond_angstrom": 2.391, "share_of_its_oxygens_on_Si": 0.3, "share_of_its_oxygens_on_Hf": 0.75}, "Mg": {"effective_coordination_number": 4.4, "oxygen_bond_angstrom": 2.024, "share_of_its_oxygens_on_Si": 0.47, "share_of_its_oxygens_on_Hf": 0.53}}, "Si_O_Si_bridges": 43, "oxygens_on_one_Si": 10, "O_O_bonds": 0}, "structure_from_the_learned_potentials": {"cell_angstrom": [10.5, 10.5, 29.0], "elements": "Si O O O O O O O O O Si O Si O O Si Si Si O O O O Si O O O O O Si O O Si O O O Si Si O O O O O O O O Si O Si O O Si Si Si O Si Si Si Si O O Si O O Si O O O Si O O Si O O O Hf Hf Hf O O Hf Hf O O O O Hf O O O Hf O O Hf O O O Hf O O Hf Hf Hf O Hf O O O O Hf O Hf O O O Hf Hf O O O O Hf O Hf O Hf O O O O Hf O O O O O O O Hf O O O O Hf Hf Mg O Mg La O La O O Mg La Mg O O O O La O O", "tags": "101111111000101100001001001001001111110001001000101111111000110011000111211211111111222211121212121221211221222221112122212122121222112111211222111111111111111111", "positions_angstrom": [[6.667, 4.317, 11.77], [1.604, 3.578, 8.672], [9.015, 1.752, 9.463], [10.078, 3.96, 10.364], [7.728, 3.107, 11.346], [8.186, 9.852, 10.059], [7.119, 0.143, 12.367], [5.742, 4.738, 10.461], [5.639, 9.283, 10.45], [5.848, 6.997, 9.035], [1.526, 3.075, 7.139], [8.261, 9.441, 5.408], [9.14, 2.702, 10.729], [1.726, 1.472, 7.074], [9.821, 6.952, 11.998], [0.384, 8.157, 11.839], [8.939, 3.014, 6.054], [4.393, 4.19, 7.081], [9.164, 0.213, 7.531], [5.529, 4.785, 6.023], [4.006, 0.736, 10.734], [5.599, 0.946, 6.236], [9.341, 0.075, 5.913], [10.392, 9.376, 12.791], [7.541, 5.536, 7.592], [2.897, 3.779, 6.475], [4.271, 9.665, 12.987], [0.413, 10.182, 5.651], [8.28, 0.438, 8.851], [1.862, 7.583, 12.232], [4.138, 5.215, 8.314], [7.196, 8.347, 6.04], [1.708, 5.37, 10.806], [7.448, 8.112, 11.879], [1.141, 0.524, 10.014], [1.185, 1.385, 11.375], [1.486, 9.506, 9.501], [7.039, 1.781, 15.699], [1.435, 9.415, 7.891], [3.192, 10.084, 6.003], [8.231, 4.339, 5.351], [10.073, 1.724, 11.787], [5.116, 2.912, 7.777], [6.744, 0.899, 8.566], [8.378, 6.746, 9.791], [7.1, 5.345, 6.033], [7.702, 2.66, 7.078], [7.386, 6.855, 8.536], [2.958, 9.066, 9.979], [7.171, 6.848, 5.352], [1.198, 3.997, 10.177], [4.886, 5.838, 9.611], [3.741, 0.535, 12.355], [5.85, 3.988, 13.06], [4.32, 9.932, 9.817], [8.33, 6.83, 11.407], [7.024, 9.537, 11.209], [1.708, 10.411, 6.635], [7.702, 8.119, 7.57], [9.097, 1.572, 5.262], [8.659, 1.562, 15.843], [3.615, 5.796, 12.854], [4.488, 10.1, 8.232], [6.295, 1.896, 7.375], [0.429, 8.555, 10.257], [1.826, 2.854, 11.161], [5.653, 8.899, 6.058], [4.717, 10.113, 6.623], [10.487, 3.394, 6.565], [4.5, 1.689, 13.13], [2.743, 6.326, 11.629], [3.84, 6.67, 10.494], [4.738, 5.94, 23.738], [1.341, 7.716, 17.885], [0.628, 4.247, 15.705], [6.177, 9.443, 22.211], [1.472, 7.398, 15.868], [1.072, 6.207, 20.037], [9.462, 3.019, 15.933], [2.43, 0.567, 19.569], [2.599, 7.6, 19.587], [1.244, 0.394, 17.812], [6.731, 6.0, 20.046], [6.182, 2.422, 20.145], [2.297, 5.942, 23.686], [0.927, 2.442, 22.206], [9.989, 9.442, 23.737], [5.062, 0.693, 21.92], [3.539, 1.528, 18.005], [5.4, 2.234, 17.069], [2.081, 9.52, 15.364], [10.311, 7.692, 21.923], [2.615, 0.853, 16.239], [5.064, 7.691, 21.924], [4.486, 1.066, 15.648], [10.313, 4.193, 21.922], [10.298, 9.408, 18.118], [2.297, 2.443, 23.679], [9.186, 7.536, 18.39], [8.843, 4.191, 23.314], [6.18, 2.442, 22.216], [0.001, 5.955, 18.375], [9.989, 5.942, 23.737], [7.564, 7.829, 19.598], [3.584, 9.365, 19.19], [5.063, 4.191, 21.923], [2.338, 0.69, 21.724], [1.751, 2.445, 15.419], [0.928, 5.943, 22.211], [2.297, 9.446, 23.684], [3.59, 4.19, 23.312], [7.548, 2.445, 23.693], [7.591, 4.188, 21.73], [8.802, 9.744, 19.418], [7.317, 4.074, 19.601], [4.831, 5.669, 17.111], [7.59, 0.697, 21.73], [1.089, 9.449, 19.952], [7.59, 7.692, 21.73], [4.738, 9.441, 23.735], [3.591, 0.69, 23.309], [1.271, 2.148, 20.066], [6.177, 5.941, 22.213], [9.294, 0.74, 14.583], [3.592, 7.69, 23.313], [7.547, 9.445, 23.684], [6.346, 9.42, 20.125], [2.34, 4.194, 21.725], [8.591, 2.365, 19.615], [8.842, 7.691, 23.313], [9.991, 2.441, 23.734], [10.311, 0.691, 21.919], [6.142, 4.057, 17.926], [3.442, 6.993, 16.109], [4.738, 2.439, 23.738], [10.251, 6.123, 16.276], [9.092, 0.718, 17.212], [7.432, 0.763, 19.632], [7.548, 5.943, 23.686], [10.195, 8.785, 16.11], [9.062, 4.718, 18.784], [2.34, 7.692, 21.729], [0.928, 9.442, 22.21], [8.843, 0.692, 23.314], [5.319, 9.413, 18.405], [2.064, 0.693, 12.537], [8.992, 0.324, 12.749], [10.393, 2.534, 18.378], [3.917, 6.425, 18.777], [4.677, 7.731, 14.175], [6.41, 9.067, 14.908], [1.152, 4.409, 17.57], [0.275, 9.959, 14.65], [3.82, 3.723, 13.961], [5.886, 0.426, 14.196], [7.66, 5.565, 12.096], [6.483, 7.918, 17.908], [4.267, 3.936, 16.253], [1.632, 5.607, 14.723], [7.819, 7.701, 15.978], [6.171, 0.655, 18.067], [6.02, 6.313, 15.647]]}, "structure_after_r2SCAN": {"cell_angstrom": [10.5, 10.5, 29.0], "elements": "Si O O O O O O O O O Si O Si O O Si Si Si O O O O Si O O O O O Si O O Si O O O Si Si O O O O O O O O Si O Si O O Si Si Si O Si Si Si Si O O Si O O Si O O O Si O O Si O O O Hf Hf Hf O O Hf Hf O O O O Hf O O O Hf O O Hf O O O Hf O O Hf Hf Hf O Hf O O O O Hf O Hf O O O Hf Hf O O O O Hf O Hf O Hf O O O O Hf O O O O O O O Hf O O O O Hf Hf Mg O Mg La O La O O Mg La Mg O O O O La O O", "tags": "101111111000101100001001001001001111110001001000101111111000110011000111211211111111222211121212121221211221222221112122212122121222112111211222111111111111111111", "positions_angstrom": [[6.699, 4.214, 11.672], [1.604, 3.578, 8.672], [9.07, 1.724, 9.447], [10.121, 3.887, 10.432], [7.755, 2.992, 11.318], [8.19, 9.84, 10.044], [7.086, -0.038, 12.402], [5.851, 4.662, 10.327], [5.669, 9.189, 10.395], [5.848, 6.997, 9.035], [1.526, 3.075, 7.139], [8.261, 9.441, 5.408], [9.19, 2.614, 10.753], [1.726, 1.472, 7.074], [9.88, 6.784, 11.925], [0.397, 8.035, 11.766], [8.939, 3.014, 6.054], [4.393, 4.19, 7.081], [9.164, 0.213, 7.531], [5.529, 4.785, 6.023], [4.073, 0.639, 10.825], [5.599, 0.946, 6.236], [9.341, 0.075, 5.913], [10.365, 9.212, 12.724], [7.541, 5.536, 7.592], [2.897, 3.779, 6.475], [4.268, 9.468, 13.007], [0.413, 10.182, 5.651], [8.28, 0.438, 8.851], [1.875, 7.505, 12.186], [4.138, 5.215, 8.314], [7.196, 8.347, 6.04], [1.787, 5.269, 10.812], [7.526, 8.006, 11.789], [1.137, 0.432, 10.025], [1.204, 1.265, 11.4], [1.505, 9.434, 9.496], [6.713, 1.03, 15.754], [1.435, 9.415, 7.891], [3.192, 10.084, 6.003], [8.231, 4.339, 5.351], [10.084, 1.612, 11.825], [5.116, 2.912, 7.777], [6.744, 0.899, 8.566], [8.424, 6.666, 9.737], [7.1, 5.345, 6.033], [7.702, 2.66, 7.078], [7.386, 6.855, 8.536], [2.985, 8.999, 9.958], [7.171, 6.848, 5.352], [1.234, 3.907, 10.207], [4.933, 5.795, 9.603], [3.754, 0.389, 12.446], [5.826, 3.861, 12.903], [4.344, 9.881, 9.831], [8.376, 6.711, 11.353], [7.036, 9.43, 11.182], [1.708, 10.411, 6.635], [7.702, 8.119, 7.57], [9.097, 1.572, 5.262], [8.328, 0.8, 15.923], [3.502, 5.751, 12.99], [4.488, 10.1, 8.232], [6.295, 1.896, 7.375], [0.452, 8.432, 10.188], [1.847, 2.726, 11.146], [5.653, 8.899, 6.058], [4.717, 10.113, 6.623], [10.487, 3.394, 6.565], [4.436, 1.494, 13.359], [2.775, 6.238, 11.662], [3.941, 6.556, 10.598], [4.416, 4.944, 23.706], [0.947, 6.802, 17.858], [0.37, 3.324, 15.651], [5.855, 8.447, 22.18], [1.148, 6.482, 15.83], [0.695, 5.25, 19.989], [9.119, 2.253, 16.014], [2.099, -0.405, 19.558], [2.203, 6.659, 19.578], [0.92, -0.572, 17.791], [6.398, 5.015, 20.034], [5.86, 1.44, 20.084], [1.974, 4.946, 23.655], [0.605, 1.446, 22.174], [9.667, 8.446, 23.706], [4.74, -0.303, 21.888], [3.196, 0.634, 18.037], [5.028, 1.349, 17.155], [1.808, 8.626, 15.312], [9.989, 6.696, 21.892], [2.307, -0.035, 16.262], [4.741, 6.695, 21.893], [4.204, 0.058, 15.722], [9.99, 3.197, 21.89], [9.965, 8.448, 18.092], [1.974, 1.446, 23.648], [8.774, 6.573, 18.273], [8.521, 3.195, 23.283], [5.858, 1.446, 22.185], [-0.35, 5.025, 18.31], [9.667, 4.946, 23.706], [7.199, 6.828, 19.561], [3.239, 8.408, 19.155], [4.74, 3.195, 21.892], [2.016, -0.306, 21.693], [1.322, 1.469, 15.515], [0.606, 4.947, 22.18], [1.975, 8.45, 23.653], [3.268, 3.194, 23.281], [7.226, 1.449, 23.662], [7.268, 3.192, 21.699], [8.463, 8.737, 19.371], [7.029, 3.097, 19.596], [4.575, 4.856, 17.231], [7.268, -0.299, 21.699], [0.745, 8.476, 19.93], [7.267, 6.696, 21.698], [4.416, 8.445, 23.704], [3.268, -0.306, 23.278], [0.952, 1.165, 20.058], [5.855, 4.945, 22.182], [8.993, 0.044, 14.648], [3.27, 6.694, 23.282], [7.225, 8.449, 23.653], [6.025, 8.428, 20.071], [2.018, 3.198, 21.694], [8.298, 1.402, 19.629], [8.52, 6.695, 23.282], [9.669, 1.444, 23.703], [9.989, -0.305, 21.888], [5.861, 3.178, 17.932], [3.074, 6.178, 16.212], [4.416, 1.443, 23.707], [9.948, 5.21, 16.179], [8.731, -0.097, 17.257], [7.144, -0.201, 19.579], [7.226, 4.947, 23.655], [9.853, 7.894, 16.05], [8.756, 3.771, 18.776], [2.018, 6.696, 21.698], [0.605, 8.446, 22.178], [8.521, -0.305, 23.283], [4.983, 8.457, 18.389], [2.077, 0.536, 12.526], [8.983, 0.153, 12.759], [10.119, 1.641, 18.378], [3.536, 5.478, 18.84], [4.187, 7.563, 14.467], [6.242, 8.34, 14.964], [0.845, 3.531, 17.52], [-0.087, 9.202, 14.719], [3.939, 3.657, 14.081], [5.789, -0.116, 14.252], [7.7, 5.448, 12.045], [6.02, 6.805, 17.878], [3.95, 3.116, 16.36], [1.425, 4.684, 14.671], [7.462, 6.71, 15.912], [5.848, -0.302, 18.04], [5.518, 5.455, 15.537]]}, "run_times": ["melt and quench of 2 cells with the learned potential PET-MAD, 64 runs (162 atoms): 2,331 to 4,431 s each on 4 vCPUs (AMD EPYC, Intel Xeon).", "r²SCAN relaxation, 128 runs (162 atoms): 132 to 919 s each on 16 vCPUs (AMD EPYC, Intel Xeon).", "HSE06 single point, 4 runs (162 atoms): 407 to 680 s each on 16 vCPUs (AMD EPYC, Intel Xeon)."]}